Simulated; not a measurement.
{"formula": "Ca3Al2Si3O12", "space_group": "Ia-3d", "property": "sound speeds, the Debye temperature, and rough estimates of the thermal conductivity", "method": {"name": "Christoffel's equation for sound, starting from the crystal as relaxed in revPBE+D3", "program": "dft", "run_in": "revPBE+D3", "by_quantity": ["Debye temperature, longitudinal speed of sound, transverse speed of sound: revPBE+D3, from the elastic constants"], "in_general": "The elastic constants, from strained cells in the ground state's own method, give the speeds and the Debye temperature. Cahill's model gives the conductivity of a glass, and Slack's formula a rough one for the crystal, with no scattering calculated and the anharmonicity guessed from Poisson's ratio. In our test on 51 measured crystals, with r²SCAN's elastic constants, Slack's was typically off by a factor of 2.6, either way. The ground state's own program gives the stresses. Our own scripts fit the elastic constants to them, and apply the published formulas."}, "values": {"longitudinal_sound_speed_of_a_polycrystal_in_km/s": 9.07, "shear_sound_speed_of_a_polycrystal_in_km/s": 5.34, "Debye_mean_of_the_sound_speeds_in_km/s": 5.91, "highest_sound_speed_in_any_direction_in_km/s": 9.22, "lowest_sound_speed_in_any_direction_in_km/s": 5.21, "acoustic_impedance_of_a_polycrystal_in_MRayl": 32.5, "Debye_temperature_from_the_elastic_constants_in_K": 805, "least_lattice_thermal_conductivity_at_300_K_by_Cahill's_model_in_W/(m_K)": 1.58, "lattice_thermal_conductivity_at_300_K_by_Slack's_formula_in_W/(m_K)": 7.3}, "structure": {"cell": {"a": 11.868}, "sites": [["Ca", "24c", 0.125, 0, 0.25], ["Al", "16a", 0, 0, 0], ["Si", "24d", 0.375, 0, 0.25], ["O", "96h", 0.038, 0.0461, 0.6511]], "relaxed_in": "revPBE+D3", "starting_structure": "a measured one from the Crystallography Open Database"}, "notes_on_the_results": {"notes": ["Sound, from the elastic constants by the DFT code's revPBE+D3: in a polycrystal 9.07 km/s lengthwise and 5.34 in shear, from a bulk modulus of 159 GPa, a shear modulus of 102 GPa and a density of 3.58 g/cm³. Its acoustic impedance is 32.5 MRayl.", "The three waves' speeds in km/s are 9.22, 5.21 and 5.21 along a. Over all directions they range from 5.21 to 9.22.", "Debye temperature: 805 K, from a mean speed of 5.91 km/s, which is over the single crystal's directions and weights the slowest waves most.", "Cahill's model gives 1.58 W/(m K) at 300 K for the conductivity that its lattice would have as a glass, which is roughly the least that it could have.", "Slack's formula gives 7.3 W/(m K) at 300 K, for 80 atoms in the primitive cell and a Grüneisen parameter of 1.43, which is only guessed from Poisson's ratio, 0.24. No scattering of phonons was calculated."]}, "run_times": {"this_calculation": ["revPBE+D3 relaxation in a fixed cell for the elastic constants, 2 runs (80 atoms, 3×3×3 k-mesh, 4 steps): 25 s each on 16 vCPUs (AMD EPYC)."]}}